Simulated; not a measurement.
{"formula": "Sr2ScZrO6", "space_group": "P2_1/c", "property": "relaxed structure and formation energy", "method": {"name": "r²SCAN", "program": "dft", "known_error": "On oxides and halides in our tests, it missed measured formation enthalpies by 0.07 eV per atom and volumes by 1% on average. Its competing phases and elements may have used any of our builds. Put on one zero, their energies agreed within 0.13 meV per atom in nine of ten, but about one magnetic run in fifty ended in another state."}, "notes": ["A learned potential took the relaxation's first steps, and DFT finished it. No distortion of lower symmetry was looked for, except any that an order of spins or orbitals brings, so the crystal may be unstable against one.", "The hull is built from a list of measured and predicted phases of these elements, in the same method. Most of those were relaxed by a learned potential and then loosely by DFT, which in a few left the potential's cell as it was.", "In our tests the cohesive energies of 22 transition metals missed by 0.4 eV per atom on average, and a compound carries its elements' errors in proportion.", "The states at the Fermi level are averaged over about 0.1 eV.", "A label such as O1 counts that element's sites, in the structure's order.", "Our list of phases has no other structure of this formula, so none was compared.", "r²SCAN can give a metal moments that are too large, or that the real one lacks, and can choose the wrong order."], "caution": "Some of these results are doubtful; see the notes after them.", "structure": {"cell": {"a": 5.78, "b": 5.831, "c": 10.018, "beta": 125.13}, "sites": [["Sr", "4e", 0.2423, 0.0311, 0.7494], ["Sc", "2a", 0, 0, 0], ["Zr", "2d", 0.5, 0, 0.5], ["O", "4e", 0.1799, 0.2166, 0.4635], ["O", "4e", 0.2468, 0.7181, 0.4625], ["O", "4e", 0.3208, 0.018, 0.2504]], "relaxed_in": "r²SCAN", "before_relaxation": {"source": "a calculated one from the Alexandria database", "space_group": "P2_1/c", "cell": {"a": 5.829, "b": 5.893, "c": 10.111, "beta": 125.12}, "sites": [["Sr", "4e", 0.2421, 0.0332, 0.7495], ["Sc", "2a", 0, 0, 0], ["Zr", "2d", 0.5, 0, 0.5], ["O", "4e", 0.1761, 0.2152, 0.462], ["O", "4e", 0.2466, 0.7156, 0.4609], ["O", "4e", 0.3232, 0.0206, 0.2499]]}}, "values": {"formation_energy_eV_per_atom": -3.304, "energy_above_hull_meV_per_atom": 83, "cohesive_energy_eV_per_atom": 6.34, "band_gap_eV": 0.0, "states_at_fermi_level_per_eV_per_atom": 0.62, "unenhanced_sommerfeld_coefficient_mJ_per_K2_per_mol_of_atoms": 1.45, "density_g_per_cm3": 4.9, "volume_Å3_per_atom": 13.81, "magnetic_order": "ferromagnetic", "kind_of_order_is_decided_in_this_method": true, "net_moment_μB_per_formula_unit": 1.0, "dimensions_of_bonding": 3, "is_polar": false, "nearest_neighbours_Å": {"Sc–O": 2.09, "Zr–O": 2.09, "Sr–O": 2.54}, "neighbours": {"Sr": "10 O at 2.54 to 3.27 Å [2 more O at 3.42 to 3.43 Å]", "Sc": "6 O (4 at 2.09 and 2 at 2.10 Å) [ScO₆ octahedron]", "Zr": "6 O at 2.09 Å [ZrO₆ octahedron]", "O1": "1 Zr at 2.09 Å, 1 Sc at 2.09 Å (Zr–O–Sc 158°) and 3 Sr (1 at 2.57, 1 at 2.79 and 1 at 2.88 Å)", "O2": "1 Zr at 2.09 Å, 1 Sc at 2.10 Å (Zr–O–Sc 157°) and 3 Sr (1 at 2.57, 1 at 2.78 and 1 at 2.90 Å)", "O3": "1 Zr at 2.09 Å, 1 Sc at 2.09 Å (Zr–O–Sc 157°) and 4 Sr (2 at 2.54 to 2.67 and 2 at 3.23 to 3.27 Å)"}, "shortest_distances_of_other_pairs_Å": {"Sr–Sc": 3.41, "Sr–Zr": 3.42}, "lowest_mixture_of_other_formulas": [{"formula": "SrZrO3", "space_group": "Pnma", "share_of_atoms": 0.5, "formation_energy_eV_per_atom": -3.592, "structure_is_from": "the Materials Project"}, {"formula": "SrSc2O4", "space_group": "Pnma", "share_of_atoms": 0.35, "formation_energy_eV_per_atom": -3.647, "structure_is_from": "the Materials Project"}, {"formula": "SrO2", "space_group": "C2/c", "share_of_atoms": 0.15, "formation_energy_eV_per_atom": -2.097, "structure_is_from": "OQMD"}], "energy_above_that_mixture_meV_per_atom": 83}, "notes_on_the_results": {"notes": ["Through its 10 O, Sr shares faces with 2 Sr, 2 Sc and 2 Zr, edges with 4 Sr, 2 Sc and 2 Zr, and corners with 8 Sr. Through its 6 O, Sc shares faces with 4 Sr, edges with 4 Sr, and corners with 6 Zr. Through its 6 O, Zr shares faces with 4 Sr, edges with 4 Sr, and corners with 6 Sc.", "The formation energy is relative to fcc Sr (ferromagnetic in r²SCAN, unlike the real metal; the moments lower that metal by about 8 meV per Sr atom), hcp Sc (ferromagnetic in r²SCAN, unlike the real metal; the moments lower that metal by about 40 meV per Sc atom), ω-Zr (lower in r²SCAN than its usual form) and O₂ molecules.", "The SrO₂ in the mixture lies 9 meV per atom below a measured form, which is in space group I4/mmm (COD 1010114).", "The crystal's carriers and moments are those of holes in its anions' p bands. A functional without exact exchange spreads such holes too far, and so can a hybrid on the same symmetric structure. A real crystal would probably trap them, on single anions or in bonds between two, and not be a magnetic metal."]}, "run_times": {"relaxation_and_ground_state": ["The learned potential PET-MAD, first guess at the structure, which DFT may not use (20 atoms): 10 s on 4 vCPUs (AMD EPYC).", "r²SCAN single point, 2 runs (20 atoms): 16 s (96 k-points, light settings) and 21 s (36 k-points, spin-polarised) on 4 vCPUs (AMD EPYC).", "r²SCAN single point, 36 runs (spin-polarised): from 11 s (20 atoms, 96 k-points, light settings) to 55 s (40 atoms, 48 k-points, light settings) on 16 vCPUs, summing to 16 min.", "r²SCAN relaxation (20 atoms, 150 k-points, spin-polarised, 4 steps): 21 s on 16 vCPUs (AMD EPYC).", "r²SCAN single point with band energies, 2 runs (20 atoms, 350 k-points, spin-polarised): 29 s (bands at 5 k-points) and 36 s (bands at 241 k-points) on 16 vCPUs (AMD EPYC).", "Together these used 4.8 vCPU-hours."]}}